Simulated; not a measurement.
{"material": "amorphous SiO₂/largely crystalline HfO₂ with an oxide layer of 50% Ba and 50% Nb", "family": "dipole layers between amorphous silica and largely crystalline hafnia", "design": {"dopant": "Ba", "codopant": "Nb", "share": 50}, "added_cations_1e14_per_cm2": {"Ba": 3.63, "Nb": 3.63}, "method": "Learned potentials made this structure. NEP89 quenched the two films, and PET-MAD relaxed them, and then, with every mass set to 25 u, melted the middle of the stack at 5000 K, held it at 3200 K for 4.5 ps, cooled it to 1400 K in 9 ps and then to 100 K, and relaxed it. r²SCAN at 500 eV (PAW, Γ point, dipole correction) then relaxed it for up to 12 steps, towards 0.12 eV/Å. Atoms tagged 0 stayed where the potentials put them, and those tagged 2 moved as one body. The undoped stacks' and crystalline oxides' values were calculated beforehand in the DFT code, with the same PAW files. A threshold shift is the vacuum step of a blank, which is the same stack with a layer of HfO₂, less this stack's.", "check_against_measurements": "This method missed its check: for six elements, differences between mean shifts were 0.32 V off, where 0.25 was allowed and predicting no change gives 0.44. That supports a large change's direction, and not its size. The other quantities are unchecked. No measured shift was compared for Ba. No measured shift was compared for Nb.", "limits": "There is no silicon channel, gate metal or fixed charge, and the layer was put at the interface by hand. The potentials have no explicit long-range electrostatics. PET-MAD's energies favour large dipoles more than r²SCAN's do, so it probably exaggerates differences between layers. The slab's free faces can set its gap. The melt's height is fixed by an assumed volume for each oxide, which the added thickness mostly repeats.", "note": "This is one small glass. Its step scatters from glass to glass by 0.6 to 1.2 V, depending on the layer, so only the mean of many is a prediction. A state's shares are as the DFT code divides it among the atoms, and another division would give other shares.", "zero_of_the_shifts": "The blank only adds HfO₂ to HfO₂, which should shift nothing, yet its vacuum step lies 0.26 ± 0.05 V from that of the stack with no layer, for an unknown cause. So the zero of these shifts is unsure by about that much, and those from the blank were mostly more negative than the measured ones.", "threshold_shift_of_all_cells_V": {"mean": -0.804, "standard_error": 0.074, "cells": 128, "mean_from_the_stack_with_no_layer": -0.539}, "r2SCAN": {"vacuum_step_hafnia_less_silica_eV": 0.648, "slab_gap_eV": 2.931, "highest_filled_state_shares": {"O": 0.96, "Si": 0.0, "Hf": 0.04, "Nb": 0.0, "Ba": 0.0}, "lowest_empty_state_shares": {"O": 0.31, "Si": 0.0, "Hf": 0.03, "Nb": 0.65, "Ba": 0.01}, "threshold_shift_V": -1.614, "largest_force_left_eV_per_angstrom": 0.075, "dopants": {"Ba": {"effective_coordination_number": 5.62, "oxygen_bond_angstrom": 2.682, "share_of_its_oxygens_on_Si": 0.33, "share_of_its_oxygens_on_Hf": 0.57}, "Nb": {"effective_coordination_number": 5.07, "oxygen_bond_angstrom": 1.945, "share_of_its_oxygens_on_Si": 0.17, "share_of_its_oxygens_on_Hf": 0.61}}, "Si_O_Si_bridges": 45, "oxygens_on_one_Si": 6, "O_O_bonds": 0}, "HSE06_on_that_structure": {"vacuum_step_hafnia_less_silica_eV": 0.676, "slab_gap_eV": 3.958}, "structure_from_the_learned_potentials": {"cell_angstrom": [10.5, 10.5, 30.0], "elements": "O Si Si Si O O O Si O O O O O O O Si O O Si Si O O Si O O Si O O Si O Si O Si O Si O O O Si O O O O O Si Si O O O Si O O O O Si O O Si O O O O O Si O Si O Si Si Si O O O O Hf O O O Hf Hf O Hf O Hf Hf O O Hf O O O O Hf O O O O Hf Hf O O O Hf O O Hf O O O O Hf O Hf Hf O O Hf Hf Hf O O O O O O O O O Hf O O Hf Hf Hf Hf O O O O Hf O O O O Nb Ba Ba O O O O Nb O O Ba O O O O O O Nb Ba O Nb O", "tags": "0001010110010101001110110111000101111000000100001001010101111010110001011212121111122222121211121222222211212221121212112122121111212212112221111111111111111111111111", "positions_angstrom": [[7.743, 0.365, 5.719], [9.655, 6.299, 8.338], [7.18, 1.645, 6.594], [7.001, 4.145, 12.17], [1.966, 5.513, 5.922], [2.366, 3.415, 9.795], [10.245, 7.582, 7.553], [1.828, 9.094, 10.415], [0.8, 1.865, 11.364], [6.762, 8.245, 5.525], [7.498, 1.3, 8.172], [0.191, 8.918, 10.66], [8.402, 5.485, 7.688], [4.358, 6.596, 12.461], [0.429, 5.288, 8.26], [9.965, 8.908, 12.139], [3.124, 0.401, 6.946], [3.268, 7.054, 7.684], [2.89, 7.255, 12.572], [9.51, 4.576, 10.621], [6.413, 5.485, 11.492], [9.973, 4.476, 5.968], [5.419, 6.699, 11.257], [1.909, 1.389, 13.691], [5.882, 6.712, 7.512], [0.337, 5.986, 13.124], [6.104, 8.158, 11.35], [7.349, 10.172, 10.237], [1.796, 0.036, 7.816], [5.55, 1.588, 6.395], [4.544, 6.226, 8.27], [2.507, 7.784, 11.068], [3.195, 3.532, 8.362], [9.312, 6.075, 9.939], [5.894, 1.563, 13.151], [6.049, 0.105, 12.421], [5.933, 2.876, 12.169], [1.057, 1.199, 8.71], [6.973, 10.341, 8.722], [4.412, 6.795, 5.386], [4.245, 4.676, 7.888], [9.366, 8.758, 5.534], [4.045, 2.17, 8.471], [4.0, 0.281, 19.295], [7.913, 9.271, 6.114], [8.308, 4.665, 6.29], [7.144, 5.593, 5.487], [2.264, 9.379, 8.861], [10.23, 3.415, 9.736], [2.872, 6.86, 6.106], [5.365, 10.351, 8.363], [4.704, 6.486, 9.834], [7.734, 9.245, 7.763], [2.323, 10.32, 11.39], [6.051, 6.814, 5.901], [8.195, 3.768, 11.119], [7.751, 3.126, 6.264], [6.934, 9.502, 11.636], [10.291, 7.507, 12.904], [2.724, 8.318, 13.739], [1.953, 5.962, 12.925], [1.903, 3.441, 7.35], [7.265, 1.692, 14.041], [0.908, 4.65, 6.827], [10.298, 4.914, 12.016], [1.351, 0.691, 12.353], [0.64, 10.018, 6.845], [0.274, 8.526, 6.354], [4.538, 0.976, 7.513], [1.027, 2.443, 9.829], [1.712, 7.989, 5.716], [8.366, 9.098, 12.282], [8.983, 4.312, 16.916], [2.259, 5.785, 22.793], [10.049, 2.316, 20.382], [10.232, 2.29, 22.586], [6.115, 0.715, 17.56], [2.26, 9.286, 22.796], [3.112, 0.496, 15.169], [2.13, 7.511, 18.961], [9.038, 1.39, 16.038], [10.129, 5.697, 20.522], [1.503, 7.161, 16.723], [3.726, 9.284, 24.193], [6.39, 0.541, 23.092], [7.505, 2.292, 22.794], [4.977, 5.79, 22.609], [6.39, 7.539, 23.092], [6.61, 3.025, 16.728], [5.02, 0.538, 24.566], [9.005, 0.503, 20.772], [7.836, 4.041, 24.61], [10.033, 9.219, 20.401], [3.171, 1.321, 16.915], [1.348, 4.247, 16.685], [7.502, 9.291, 22.797], [0.869, 4.044, 20.837], [3.725, 2.284, 24.193], [8.982, 2.29, 24.174], [10.275, 7.54, 24.541], [7.834, 0.542, 24.609], [10.231, 5.789, 22.586], [3.724, 5.784, 24.191], [4.977, 9.29, 22.61], [0.849, 7.483, 20.768], [7.402, 0.544, 19.474], [2.577, 7.534, 24.61], [3.14, 2.546, 19.53], [2.578, 4.035, 24.609], [5.021, 7.536, 24.567], [1.146, 0.535, 23.074], [6.255, 2.619, 19.424], [2.06, 0.714, 19.162], [1.146, 4.034, 23.072], [3.216, 8.371, 20.279], [2.577, 0.534, 24.614], [4.66, 2.213, 18.271], [8.982, 5.788, 24.174], [2.157, 4.036, 18.572], [6.061, 9.261, 18.964], [10.276, 4.036, 24.542], [8.543, 9.319, 18.905], [10.273, 0.539, 24.542], [5.021, 4.038, 24.568], [8.68, 1.961, 18.78], [4.978, 2.291, 22.611], [6.232, 0.375, 21.023], [6.593, 7.757, 17.132], [4.832, 9.341, 20.581], [6.138, 7.698, 20.899], [2.26, 2.283, 22.796], [7.255, 7.532, 19.27], [1.145, 7.536, 23.072], [8.981, 9.289, 24.174], [7.67, 3.74, 18.53], [7.504, 5.79, 22.795], [9.193, 6.933, 16.213], [8.858, 4.088, 20.225], [7.836, 7.539, 24.608], [6.39, 4.04, 23.092], [10.231, 9.289, 22.586], [7.119, 5.65, 18.641], [1.057, 0.574, 20.883], [8.882, 7.362, 20.441], [2.958, 7.93, 15.784], [3.188, 4.132, 15.003], [9.685, 2.87, 13.916], [7.584, 4.421, 13.619], [1.8, 9.658, 15.703], [0.095, 10.241, 12.866], [0.22, 5.848, 18.583], [10.329, 5.559, 16.67], [7.063, 9.93, 15.766], [3.763, 8.324, 17.544], [6.805, 5.682, 15.723], [0.899, 9.428, 18.811], [4.655, 1.605, 14.175], [2.806, 5.741, 19.245], [4.454, 9.488, 15.446], [4.016, 6.486, 15.36], [0.782, 2.254, 18.777], [7.268, 1.358, 15.938], [9.878, 9.338, 16.472], [0.083, 5.305, 14.552], [5.631, 9.28, 17.005], [3.915, 3.874, 17.482]]}, "structure_after_r2SCAN": {"cell_angstrom": [10.5, 10.5, 30.0], "elements": "O Si Si Si O O O Si O O O O O O O Si O O Si Si O O Si O O Si O O Si O Si O Si O Si O O O Si O O O O O Si Si O O O Si O O O O Si O O Si O O O O O Si O Si O Si Si Si O O O O Hf O O O Hf Hf O Hf O Hf Hf O O Hf O O O O Hf O O O O Hf Hf O O O Hf O O Hf O O O O Hf O Hf Hf O O Hf Hf Hf O O O O O O O O O Hf O O Hf Hf Hf Hf O O O O Hf O O O O Nb Ba Ba O O O O Nb O O Ba O O O O O O Nb Ba O Nb O", "tags": "0001010110010101001110110111000101111000000100001001010101111010110001011212121111122222121211121222222211212221121212112122121111212212112221111111111111111111111111", "positions_angstrom": [[7.743, 0.365, 5.719], [9.655, 6.299, 8.338], [7.18, 1.645, 6.594], [7.02, 3.976, 12.09], [1.966, 5.513, 5.922], [2.391, 3.414, 9.796], [10.245, 7.582, 7.553], [1.923, 9.092, 10.425], [0.872, 1.852, 11.378], [6.762, 8.245, 5.525], [7.498, 1.3, 8.172], [0.3, 8.898, 10.675], [8.402, 5.485, 7.688], [4.521, 6.657, 12.444], [0.429, 5.288, 8.26], [10.112, 8.881, 12.167], [3.124, 0.401, 6.946], [3.268, 7.054, 7.684], [3.015, 7.216, 12.512], [9.548, 4.551, 10.62], [6.327, 5.234, 11.352], [9.973, 4.476, 5.968], [5.532, 6.598, 11.206], [2.113, 1.368, 13.658], [5.882, 6.712, 7.512], [0.5, 5.941, 13.066], [6.413, 7.949, 11.25], [7.395, 10.134, 10.216], [1.796, 0.036, 7.816], [5.55, 1.588, 6.395], [4.544, 6.226, 8.27], [2.654, 7.797, 11.021], [3.195, 3.532, 8.362], [9.323, 6.056, 9.934], [6.079, 1.377, 13.084], [6.098, -0.117, 12.397], [6.032, 2.647, 12.052], [1.057, 1.199, 8.71], [6.973, 10.341, 8.722], [4.412, 6.795, 5.386], [4.245, 4.676, 7.888], [9.366, 8.758, 5.534], [4.045, 2.17, 8.471], [4.282, 0.214, 19.168], [7.913, 9.271, 6.114], [8.308, 4.665, 6.29], [7.144, 5.593, 5.487], [2.264, 9.379, 8.861], [10.282, 3.409, 9.718], [2.872, 6.86, 6.106], [5.365, 10.351, 8.363], [4.728, 6.502, 9.817], [7.734, 9.245, 7.763], [2.437, 10.337, 11.355], [6.051, 6.814, 5.901], [8.256, 3.695, 11.06], [7.751, 3.126, 6.264], [7.073, 9.373, 11.599], [10.432, 7.465, 12.903], [2.773, 8.237, 13.7], [2.087, 5.893, 12.723], [1.903, 3.441, 7.35], [7.518, 1.514, 13.844], [0.908, 4.65, 6.827], [10.33, 4.89, 12.008], [1.478, 0.686, 12.353], [0.64, 10.018, 6.845], [0.274, 8.526, 6.354], [4.538, 0.976, 7.513], [1.06, 2.43, 9.846], [1.712, 7.989, 5.716], [8.518, 9.087, 12.26], [9.189, 4.183, 16.771], [2.489, 5.639, 22.7], [10.29, 2.165, 20.287], [10.462, 2.144, 22.494], [6.306, 0.582, 17.447], [2.49, 9.14, 22.703], [3.289, 0.372, 15.121], [2.282, 7.412, 18.905], [9.116, 1.246, 15.969], [10.285, 5.563, 20.463], [1.635, 7.084, 16.696], [3.956, 9.138, 24.101], [6.62, 0.395, 22.999], [7.736, 2.146, 22.702], [5.208, 5.644, 22.517], [6.62, 7.393, 22.999], [6.792, 2.896, 16.603], [5.251, 0.392, 24.474], [9.206, 0.371, 20.685], [8.066, 3.895, 24.518], [10.221, 9.083, 20.329], [3.416, 1.24, 16.818], [1.526, 4.153, 16.687], [7.733, 9.145, 22.704], [1.088, 3.915, 20.695], [3.956, 2.138, 24.101], [9.213, 2.143, 24.082], [10.505, 7.394, 24.448], [8.065, 0.396, 24.516], [10.461, 5.642, 22.494], [3.955, 5.638, 24.099], [5.208, 9.144, 22.518], [1.046, 7.346, 20.685], [7.625, 0.435, 19.384], [2.808, 7.388, 24.517], [3.345, 2.406, 19.503], [2.808, 3.888, 24.517], [5.251, 7.39, 24.474], [1.376, 0.388, 22.982], [6.52, 2.479, 19.305], [2.307, 0.526, 19.12], [1.376, 3.888, 22.979], [3.304, 8.507, 20.117], [2.807, 0.388, 24.522], [4.863, 2.096, 18.236], [9.213, 5.642, 24.081], [2.358, 3.917, 18.587], [6.258, 9.137, 18.863], [10.506, 3.89, 24.45], [8.73, 9.182, 18.825], [10.503, 0.393, 24.449], [5.251, 3.892, 24.475], [8.939, 1.836, 18.694], [5.209, 2.145, 22.518], [6.447, 0.236, 20.921], [6.761, 7.652, 17.036], [5.055, 9.224, 20.494], [6.302, 7.554, 20.78], [2.49, 2.137, 22.703], [7.444, 7.405, 19.175], [1.375, 7.389, 22.979], [9.212, 9.143, 24.082], [7.928, 3.603, 18.415], [7.735, 5.644, 22.702], [9.36, 6.82, 16.133], [9.07, 3.945, 20.13], [8.066, 7.393, 24.516], [6.62, 3.894, 23.0], [10.461, 9.143, 22.494], [7.358, 5.517, 18.533], [1.266, 0.422, 20.808], [9.056, 7.228, 20.365], [3.099, 7.829, 15.729], [3.354, 3.952, 15.034], [9.807, 2.873, 14.02], [7.561, 4.31, 13.54], [1.946, 9.593, 15.683], [0.259, 10.206, 12.889], [0.367, 5.765, 18.527], [10.527, 5.49, 16.632], [7.142, 9.797, 15.6], [3.947, 8.207, 17.459], [6.931, 5.552, 15.704], [1.034, 9.3, 18.723], [4.95, 1.461, 14.233], [2.99, 5.662, 19.208], [4.581, 9.335, 15.352], [4.093, 6.362, 15.268], [1.034, 2.056, 18.696], [7.354, 1.223, 15.784], [10.04, 9.25, 16.432], [0.341, 5.263, 14.507], [5.792, 9.171, 16.923], [4.103, 3.777, 17.473]]}, "run_times": ["melt and quench of 2 cells with the learned potential PET-MAD, 64 runs (166 atoms): 2,887 to 5,037 s each on 4 vCPUs (AMD EPYC, Intel Xeon).", "r²SCAN relaxation, 128 runs (166 atoms): 111 to 1,310 s each on 16 vCPUs (AMD EPYC, Intel Xeon).", "HSE06 single point, 4 runs (166 atoms): 377 to 458 s each on 16 vCPUs (AMD EPYC)."]}